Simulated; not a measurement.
{"formula": "Mg3Nb2O8", "space_group": "C2/m", "property": "surface energy and band edges", "of": {"face": "(2 0 -1)", "terminations": ["Mg2O2, with O at 0.15 Å beneath it as cut", "O, with Nb at 1.03 Å beneath it as cut"]}, "method": {"name": "r²SCAN on a slab, with HSE06 for the band edges that are marked so", "program": "dft", "known_error": "In our tests on ten faces, ionisation energies were on average 0.4 eV off in HSE06 and 0.8 in r²SCAN, and up to 1.1 and 1.7 too low (MgO), and seven faces' affinities 0.3 and 0.4 eV off on average, and up to 0.9 and 1.2; the surface energy is untested."}, "notes": ["The band edges are the crystal's own, and leave out the face's states in the gap, which either side may hold.", "The cut parts a slightly buckled plane of atoms, and a face that ends in the whole plane can have very different values.", "The cut breaks 14.1 Mg–O (2.07 to 2.09 Å) and 2.8 Nb–O (1.92 Å) bonds per nm², for the two new faces together.", "The slab's two sides differ, so its energy and stress are their means, and any pair of numbers is in the order of the terminations.", "The slab is bare and stoichiometric. A learned potential (PET-OMat) chose its cut and starting positions, from which r²SCAN relaxed it, with its middle held. A reconstruction may have been missed.", "The remaining notes are on the crystal's structure and ground state.", "In a wide-gap oxide of Ti, V, Nb, Ta, Mo or W, the gap in r²SCAN is typically 0 to 15% below the measured edge of absorption, by our tests."], "caution": "Some of these results are doubtful; see the notes after them.", "values": {"mean_surface_energy_J_per_m2": 1.15, "ionisation_energy_eV": [6.34, 9.1], "electron_affinity_eV": [1.53, 4.28], "ionisation_energy_hse06_eV": [7.07, 9.92], "electron_affinity_hse06_eV": [1.14, 3.99], "filled_surface_states_above_valence_top_eV": 0.75, "empty_surface_states_below_conduction_bottom_eV": 0.32, "mean_tensile_surface_stress_averaged_over_directions_N_per_m": 1.3, "outer_atoms_move_out_from_slab_middle_A": [{"O": -0.07, "Mg": -0.17}, {"O": 0.09}]}, "structure": {"cell": {"a": 10.475, "b": 6.077, "c": 5.173, "beta": 111.57}, "sites": [["Mg", "2a", 0, 0, 0], ["Mg", "4h", 0, 0.2569, 0.5], ["Nb", "4i", 0.3113, 0, 0.8488], ["O", "4i", 0.1157, 0, 0.7447], ["O", "4i", 0.3834, 0, 0.2315], ["O", "8j", 0.1182, 0.2521, 0.2545]], "relaxed_in": "r²SCAN", "starting_structure": "a calculated one from the Alexandria database", "slab": {"atoms": 65, "thickness_A": 21.5, "surface_cell": {"a": 6.08, "b": 6.6, "gamma": 117.4}}}, "ground_state": {"method": "r²SCAN", "program": "dft", "energy_above_hull_meV_per_atom": 47, "magnetic_order": "none"}, "notes_on_the_results": {"notes": ["Relaxing moves O atoms by up to 2.5 Å, so the values are of a face that has rearranged, and may no longer end as it was cut."]}, "run_times": {"this_property": ["The learned potential PET-OMat, first guess at the structure, which DFT may not use (13 atoms): 11 s on 4 vCPUs (AMD EPYC).", "The learned potential PET-OMat, screening and relaxations of candidate slabs, 4 runs (at most 128 atoms): from 1.8 min (1 face) to 8.6 min (15 faces) on 16 vCPUs (AMD EPYC), summing to 18 min.", "r²SCAN relaxation in a fixed cell, 2 runs (52 atoms, cell with vacuum): 33 s (6 k-points, 5 steps) and 75 s (9 k-points, 6 steps) on 4 vCPUs.", "r²SCAN single point, 4 runs: from 6 s (13 atoms, 96 k-points) to 69 s (52 atoms, 12 k-points, cell with vacuum) on 4 vCPUs, summing to 2.5 min.", "r²SCAN relaxation in a fixed cell, 4 runs (cell with vacuum): from 19 s (39 atoms, 9 k-points, 7 steps) to 40 s (65 atoms, 9 k-points, 7 steps) on 16 vCPUs (AMD EPYC), summing to 2.1 min.", "r²SCAN single point, 7 runs (cell with vacuum): from 6 s (52 atoms, 4 k-points) to 37 s (78 atoms, 12 k-points) on 16 vCPUs (AMD EPYC), summing to 2.6 min.", "r²SCAN single point, 2 runs: 9 s (13 atoms, 96 k-points) and 17 s (39 atoms, 4 k-points, cell with vacuum) on 4 vCPUs (AMD EPYC).", "r²SCAN single point with band energies, 3 runs (cell with vacuum): from 35 s (65 atoms, 16 k-points, bands at 13 k-points) to 64 s (78 atoms, 12 k-points, bands at 20 k-points) on 16 vCPUs (AMD EPYC), summing to 2.6 min.", "r²SCAN single point with band energies, 2 runs (13 atoms, bands at 1 k-point): 6 s (36 k-points) and 6 s (48 k-points) on 4 vCPUs (AMD EPYC).", "HSE06 single point with band energies (13 atoms, 36 k-points, bands at 4 k-points): 11 s on 16 vCPUs (AMD EPYC).", "HSE06 single point, 3 runs (4 k-points, cell with vacuum): from 24 s (39 atoms) to 62 s (52 atoms) on 16 vCPUs (AMD EPYC), summing to 2.1 min.", "Together these used 7.7 vCPU-hours.", "These runs were for 3 cuts of its faces together."]}}